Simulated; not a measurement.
{"formula": "YScRh2", "space_group": "P4/mmm", "property": "relaxed structure and formation energy", "method": {"name": "r²SCAN", "program": "dft", "known_error": "On alloys and other crystals with few anions or none in our tests, it missed measured formation enthalpies by 0.05 eV per atom and volumes by 1.5% on average. Its competing phases and elements may have used any of our builds. Put on one zero, their energies agreed within 0.13 meV per atom in nine of ten, but about one magnetic run in fifty ended in another state."}, "notes": ["A learned potential took the relaxation's first steps, and DFT finished it. No distortion of lower symmetry was looked for, except any that an order of spins or orbitals brings, so the crystal may be unstable against one.", "The hull is built from a list of measured and predicted phases of these elements, in the same method. Most of those were relaxed by a learned potential and then loosely by DFT, which in a few left the potential's cell as it was.", "In our tests the cohesive energies of 22 transition metals missed by 0.4 eV per atom on average, and a compound carries its elements' errors in proportion.", "The states at the Fermi level are averaged over about 0.1 eV.", "The formation energy is relative to hcp Y (ferromagnetic in r²SCAN, unlike the real metal; the moments lower that metal by about 40 meV per Y atom), hcp Sc (ferromagnetic in r²SCAN, unlike the real metal; the moments lower that metal by about 40 meV per Sc atom) and fcc Rh."], "structure": {"cell": {"a": 3.295, "c": 6.708}, "sites": [["Y", "1a", 0, 0, 0], ["Sc", "1b", 0, 0, 0.5], ["Rh", "2h", 0.5, 0.5, 0.2689]], "relaxed_in": "r²SCAN", "before_relaxation": {"source": "a calculated one from the Alexandria database", "space_group": "P4/mmm", "cell": {"a": 3.269, "c": 6.933}, "sites": [["Y", "1a", 0, 0, 0], ["Sc", "1b", 0, 0, 0.5], ["Rh", "2h", 0.5, 0.5, 0.27]]}}, "values": {"formation_energy_eV_per_atom": -0.947, "energy_above_hull_meV_per_atom": 27, "cohesive_energy_eV_per_atom": 5.7, "band_gap_eV": 0.0, "states_at_fermi_level_per_eV_per_atom": 0.34, "unenhanced_sommerfeld_coefficient_mJ_per_K2_per_mol_of_atoms": 0.8, "density_g_per_cm3": 7.74, "volume_Å3_per_atom": 18.21, "magnetic_order": "none", "dimensions_of_bonding": 3, "is_polar": false, "nearest_neighbours_Å": {"Sc–Rh": 2.8, "Y–Rh": 2.95}, "neighbours": {"Y": "8 Rh at 2.95 Å, 4 Y at 3.30 Å and 2 Sc at 3.35 Å", "Sc": "8 Rh at 2.80 Å, 4 Sc at 3.30 Å and 2 Y at 3.35 Å", "Rh": "4 Sc at 2.80 Å, 4 Y at 2.95 Å and 5 Rh (1 at 3.10 and 4 at 3.30 Å)"}, "lowest_mixture_of_other_formulas": [{"formula": "ScRh", "space_group": "Pm-3m", "share_of_atoms": 0.5, "formation_energy_eV_per_atom": -1.075, "structure_is_from": "the Materials Project"}, {"formula": "YRh", "space_group": "Pm-3m", "share_of_atoms": 0.5, "formation_energy_eV_per_atom": -0.874, "structure_is_from": "the Materials Project"}], "energy_above_that_mixture_meV_per_atom": 27}, "notes_on_the_results": {"notes": ["Another structure of this formula, one built by analogy in space group Fm-3m, lies 15 meV per atom above the crystal.", "No lower state came from starting with parallel spins."]}, "run_times": {"relaxation_and_ground_state": ["The learned potential PET-MAD, first guess at the structure, which DFT may not use (4 atoms): 12 s on 4 vCPUs (AMD EPYC).", "r²SCAN single point, 4 runs (4 atoms): from 5 s (432 k-points, light settings) to 8 s (432 k-points, spin-polarised, light settings) on 4 vCPUs (AMD EPYC), summing to 27 s.", "r²SCAN relaxation (4 atoms, 512 k-points, 6 steps): 12 s on 4 vCPUs (AMD EPYC).", "r²SCAN relaxation (4 atoms, 2,744 k-points, 6 steps): 11 s on 16 vCPUs (AMD EPYC).", "r²SCAN single point with band energies (4 atoms, 576 k-points, bands at 269 k-points): 10 s on 4 vCPUs (AMD EPYC).", "Together these used 7.0 vCPU-minutes."]}}